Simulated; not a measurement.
{"formula": "Mn3Co3Si2", "space_group": "R3m", "property": "plasma frequency and Fermi velocity", "method": {"name": "r²SCAN", "program": "The DFT code and BoltzTraP2 26.3.1", "known_error": "In our tests on 28 metals, its plasma frequencies missed the measured ones by 13% in the median and were mostly too high, most of all in the magnets Fe and FeSn, at 1.7 and 2.6 times the measured."}, "notes": ["BoltzTraP2 interpolated the bands from 266 irreducible k-points. The sums over the Fermi surface are at 300 K, without spin–orbit coupling. The plasma frequency is Drude's, unscreened. All electrons are taken to have one mean free path λ, which isn't calculated. Correlations that make electrons heavier are left out.", "These are the figures of the magnetic order that is given, and can change much with that order.", "The remaining notes are on the crystal's structure and ground state.", "r²SCAN puts the magnetic metals Cr, Fe and Co too low in energy beside many of their compounds, so one that has been made can seem unstable, most of all where that element is among its competing phases.", "r²SCAN can give a metal moments that are too large, or that the real one lacks, and can choose the wrong order.", "r²SCAN's large moments on Mn made several metals' volumes over 5% too large in our tests."], "values": {"plasma_frequency_eV": 2.79, "rms_fermi_velocity_1e5_m_per_s": 3.19, "resistivity_times_mean_free_path_1e-16_ohm_m2": 22.4, "lowest_plasma_frequency_eV": 1.96, "highest_plasma_frequency_eV": 3.12, "resistivity_times_mean_free_path_along_best_axis_1e-16_ohm_m2": 18.2, "resistivity_times_mean_free_path_along_worst_axis_1e-16_ohm_m2": 41.8, "spin_polarisation_of_current_percent": 100}, "structure": {"cell": {"a": 3.99, "c": 19.508}, "sites": [["Mn", "3a", 0, 0, 0], ["Mn", "3a", 0, 0, 0.1271], ["Mn", "3a", 0, 0, 0.5027], ["Co", "3a", 0, 0, 0.3778], ["Co", "3a", 0, 0, 0.6255], ["Co", "3a", 0, 0, 0.8748], ["Si", "3a", 0, 0, 0.254], ["Si", "3a", 0, 0, 0.748]], "relaxed_in": "r²SCAN", "starting_structure": "a guess, made by putting other elements into another crystal's structure, and relaxing or resizing it with learned potentials"}, "ground_state": {"method": "r²SCAN", "program": "dft", "energy_above_hull_meV_per_atom": 23, "magnetic_order": "ferrimagnetic"}, "notes_on_the_results": {"notes": ["The plasma frequency is 3.12 eV in the ab plane and 1.96 along c, with a root mean square of 2.79.", "The resistivity times λ is 18.2 × 10⁻¹⁶ Ω m² in the ab plane and 41.8 along c, with a harmonic mean of 22.4.", "The mean plasma frequency is 2.79 eV for the majority spin and 0.00 eV for the minority spin, which add in squares. In these sums the two spins have 0.33 and 0.00 states per eV and atom. With one relaxation time, the current's spin polarisation is 100%, in favour of the majority spin."]}, "run_times": {"this_property": ["r²SCAN single point with band energies, 3 runs (8 atoms, 1,323 k-points, spin-polarised): from 19 s (bands at 98 k-points) to 24 s (bands at 320 k-points) on 16 vCPUs (AMD EPYC), summing to 64 s.", "BoltzTraP2, band interpolation and Boltzmann transport, 2 runs (8 atoms, 5 bands): 5 s (98 irreducible k-points) and 5 s (266 irreducible k-points) on 4 vCPUs (AMD EPYC).", "Together these used 18 vCPU-minutes."]}}